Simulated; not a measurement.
{"formula": "Cu2WO4", "space_group": "P-1", "property": "point defect", "of": {"defect": "W vacancy", "site_is_one_of": [["W", "2i", 0.3475, 0.638, 0.7747], ["W", "2i", 0.4913, 0.072, 0.8201]]}, "method": {"name": "HSE06 supercell at one k-point, with the atoms held where r²SCAN left them after a search in PBEsol, and corrected for its size", "program": "VASP 6.6.1, with our DFT code for the band gap and the permittivities, and pydefect 0.10.1 for the correction", "known_error": "This sort of defect wasn't checked systematically, but donors' levels deeper than 0.1 eV were 0.3 eV from measured ones on average, and anion vacancies' 0.5 eV."}, "notes": ["Charges from +2 to −6 were calculated, in a supercell of 84 atoms whose images lie 10.1 Å apart. There, at one mean-value k-point, away from Γ, VASP relaxed 73 defect structures with PBEsol, and then, with r²SCAN, the best at each charge that the defect held. A relaxation stops, often at its first step in the second functional, once it is predicted to gain under 4 meV more in the first or 8 meV in the second, and that gain is counted. One that runs out of steps may have up to 50 meV left. The size correction (after Kumagai and Oba) uses a static permittivity of 10.8 to 12.5 by axis.", "The remaining notes are on the crystal's structure and ground state.", "r²SCAN binds monovalent Cu in oxides too weakly against divalent Cu and the metal, by about 0.1 eV for each Cu atom in our test against measurement. So it makes Cu₂O unstable against CuO and Cu, though the real one is stable.", "r²SCAN puts Cu's and Ag's filled d levels too high, so such a compound's gap is typically 0.8 to 1.5 eV too narrow, and can close."], "caution": "Some of these results are doubtful; see the notes after them.", "values": {"stable_charges": null, "transition_levels": null}, "structure": {"cell": {"a": 5.861, "b": 7.89, "c": 8.142, "alpha": 110.19, "beta": 95.1, "gamma": 93}, "sites": [["Cu", "1a", 0, 0, 0], ["Cu", "1b", 0, 0, 0.5], ["Cu", "2i", 0.1283, 0.3617, 0.0481], ["Cu", "2i", 0.143, 0.2423, 0.3368], ["Cu", "2i", 0.2193, 0.7041, 0.4013], ["W", "2i", 0.3475, 0.638, 0.7747], ["W", "2i", 0.4913, 0.072, 0.8201], ["O", "2i", 0.1341, 0.6645, 0.6025], ["O", "2i", 0.1389, 0.5415, 0.8754], ["O", "2i", 0.2493, 0.0652, 0.6696], ["O", "2i", 0.2801, 0.8215, 0.2472], ["O", "2i", 0.2921, 0.9226, 0.9488], ["O", "2i", 0.4196, 0.2871, 0.0086], ["O", "2i", 0.4342, 0.1735, 0.2867], ["O", "2i", 0.489, 0.4536, 0.658]], "relaxed_in": "r²SCAN", "starting_structure": "a calculated one from the Materials Project"}, "ground_state": {"method": "r²SCAN", "program": "our DFT code", "energy_above_hull_meV_per_atom": 54, "magnetic_order": "none"}, "notes_on_the_results": {"notes": ["The defect's levels aren't settled, since at a charge of −4 the whole cell rearranged. Started from the same rearrangement, the perfect supercell gains nothing that matters in PBEsol, so the rearrangement is the defect's own, and reaches too far for this cell. The study goes on without counting those runs of the defect, so none of the numbers below is settled.", "VASP then ran HSE06 on eight of the defect's structures and on the perfect cell, with the atoms held. Those are the states that were stable in r²SCAN or might become so, and the hybrid hasn't tested any other charge. The valence-band top is the perfect cell's highest level, moved by r²SCAN's step from its k-point to the true top, and the gap of 2.3 eV is HSE06's by our DFT code. These values leave out spin–orbit coupling, which narrows the ground state's gap by 0.05 eV.", "Its levels in HSE06 aren't settled, since not every run finished soundly.", "Counting from the valence-band top, the study from r²SCAN's energies, in the same gap, has (0/−2) at 0.14 eV; (−2/−4) at 1.38 eV; (−4/−5) at 2.28 eV.", "These further numbers aren't settled. Another state at a charge of −4 isn't counted, since the whole cell rearranged. If it is counted, then by HSE06's own states, at −1, −2, −3, −4, −5 and −6, (−1/−3) lies 1.06 eV below the conduction-band bottom, (−3/−4) lies 0.54 eV below the conduction-band bottom and the uncounted state at a charge of −4 misses being stable by 0.57 eV.", "The remaining notes are on the crystal's structure and ground state.", "Learned potentials relaxed some other structures of this formula and put them higher, and DFT didn't calculate them, so one may still be lower."]}, "run_times": {"this_property": ["Our DFT code, r²SCAN single point (28 atoms, 36 k-points): 11 s on 16 vCPUs (AMD EPYC).", "Our DFT code, HSE06 single point with band energies (28 atoms, 48 k-points, bands at 4 k-points): 4.4 min on 32 vCPUs (AMD EPYC).", "Our DFT code, r²SCAN single point with band energies (28 atoms, 60 k-points, bands at 4 k-points): 11 s on 16 vCPUs (AMD EPYC).", "Our DFT code, r²SCAN DFPT Γ-point phonons, permittivity and Born charges with their ground state (28 atoms, 72 k-points, further k-points of its own for the field's response): 3.0 min on 16 vCPUs (AMD EPYC).", "pydefect, finite-size charge corrections, 97 runs: 2 to 4 s each on 4 vCPUs, summing to 4.2 min.", "Its runs, timed or not, include those on the perfect crystal, and the semilocal search for the defect's structures."]}}